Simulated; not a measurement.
{"formula": "YAuSi", "space_group": "P6_3/mmc", "property": "surface energy and work function", "of": {"face": "(1 0 -1 2)", "termination": "AuSi, with 2 Y at 0.45 Å beneath it as cut"}, "method": {"name": "r²SCAN on a slab", "program": "dft", "known_error": "In our r²SCAN tests, work functions were 0.2 eV too low on average and up to 0.7 (37 faces of 16 crystals), and five elements' mean surface energies within 21% of measurement; compounds' are untested."}, "notes": ["The surface stress is rough: in our test on one face of a metal, it went from 0.8 to 1.9 N/m with the mesh and the thickness.", "The cut breaks 13.0 Y–Au (3.16 Å), 13.0 Y–Si (3.16 Å) and 4.3 Au–Si (2.45 Å) bonds per nm², for the two new faces together.", "The slab is bare and stoichiometric. A learned potential (PET-OMat) chose its cut and starting positions, from which r²SCAN relaxed it, with its middle held. A reconstruction may have been missed, and no other thickness was tried.", "The values leave out spin–orbit coupling.", "The remaining notes are on the crystal's structure and ground state.", "A measured crystal that otherwise matches it is reported with a distortion to a lower symmetry, which the calculated one lacks."], "values": {"surface_energy_J_per_m2": 1.22, "work_function_eV": 3.98, "tensile_surface_stress_averaged_over_directions_N_per_m": 0.9, "outer_atoms_move_out_from_slab_middle_A": {"Au": -0.23, "Si": -0.15}}, "structure": {"cell": {"a": 4.247, "c": 7.947}, "sites": [["Y", "2a", 0, 0, 0], ["Au", "2c", "1/3", "2/3", 0.25], ["Si", "2d", "1/3", "2/3", 0.75]], "relaxed_in": "r²SCAN", "starting_structure": "a measured one from the Crystallography Open Database", "slab": {"atoms": 30, "thickness_A": 13.5, "surface_cell": {"a": 4.25, "b": 10.83, "gamma": 90.0}}}, "ground_state": {"method": "r²SCAN", "program": "dft", "energy_above_hull_meV_per_atom": 0, "magnetic_order": "none"}, "notes_on_the_results": {"notes": ["The remaining notes are on the crystal's structure and ground state.", "The crystal's relaxation began in space group P6_3mc with 6 atoms in the primitive cell, and ended within 0.03 Å of the higher symmetry of space group P6_3/mmc."]}, "run_times": {"this_property": ["The learned potential PET-OMat, first guess at the structure, which DFT may not use (6 atoms): 7 s on 4 vCPUs (AMD EPYC).", "The learned potential PET-OMat, screening and relaxations of candidate slabs, 3 runs (at most 112 atoms): from 22 s (1 face) to 3.1 min (13 faces) on 16 vCPUs, summing to 4.6 min.", "r²SCAN relaxation in a fixed cell, 5 runs (cell with vacuum): from 11 s (12 atoms, 81 k-points, 4 steps) to 87 s (30 atoms, 36 k-points, 6 steps) on 16 vCPUs (AMD EPYC), summing to 4.7 min.", "r²SCAN single point, 5 runs: from 24 s (12 atoms, 936 k-points) to 74 s (30 atoms, 65 k-points, cell with vacuum) on 16 vCPUs (AMD EPYC), summing to 4.3 min.", "r²SCAN single point, 4 runs: from 19 s (6 atoms, 1,521 k-points) to 1.8 min (6 atoms, 1,625 k-points) on 4 vCPUs (AMD EPYC), summing to 4.5 min.", "Together these used 3.9 vCPU-hours.", "These runs were for 5 cuts of its faces together."]}}